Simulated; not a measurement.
{"formula": "TiTaNb4", "space_group": "C2/m", "property": "optical response and colour of a metal", "method": {"name": "r²SCAN", "program": "dft", "known_error": "In our tests on 21 metals, its reflectance near 633 nm missed the measured one by 4 percentage points in the median, but by 19 to 28 in copper, TiN and AuAl₂, and in an earlier test by 38 in VN."}, "notes": ["The spectrum is that of independent particles, without local fields or spin–orbit coupling. The free electrons' damping isn't calculated, but taken as 0.1 eV. The transitions between bands are smeared by 0.1 eV, and their lifetimes, which would smooth peaks and dips, are left out.", "A reflectance is a flat surface's at normal incidence, and the colour is that of its mirror reflection in daylight. They and ε are means over polarisations. The film is free-standing and has that mean ε, and the sunlight is AM1.5G. The sphere is far smaller than the wavelength, and a value for a range is a mean over photon energy.", "The lowest plasmon is taken as the first energy at which ε₁ rises through zero with an ε₂ under 2, or under 5 if that zero is sharp. The strongest peak of energy loss can lie far higher. Over 8 eV ε₁ often grazes zero, so the plasmon can be many eV wide, and another zero could have counted. Its energy hasn't been tested against measurement."], "values": {"unscreened_plasma_energy_of_free_electrons_eV": 6.41, "least_unscreened_plasma_energy_over_polarisations_eV": 5.35, "polarisation_of_plasmon_and_onset": "in the direction in which the crystal conducts best", "lowest_plasmon_eV": 10.09, "interband_onset_eV": null, "reflectance_percent": {"450 nm": 53, "550 nm": 50, "633 nm": 55, "650 nm": 58}, "permittivity_at_633_nm": {"ε1": -4.5, "ε2": 14}, "interband_ε2": {"0.5 eV": 108, "0.75 eV": 55, "1 eV": 27, "1.25 eV": 20, "1.5 eV": 16, "2 eV": 14, "3 eV": 17, "5 eV": 19}, "plasmonic_quality_−ε1/ε2_at_633_nm": 0.33, "colour_CIELAB": {"L*": 77, "a*": 4, "b*": -2, "C*": 4}, "sunlight_absorbed_by_an_opaque_piece_percent": 31, "daylight_through_a_10_nm_film_percent": 27, "width_of_hyperbolic_range_eV": 0.0, "absorption_of_a_small_sphere_in_water_um2_per_um3": {"400 to 700 nm": 15, "700 to 1350 nm": 3.7}, "mean_interband_ε2_from_800_to_2500_nm": 38}, "structure": {"cell": {"a": 10.337, "b": 3.299, "c": 6.597, "beta": 107.86}, "sites": [["Ti", "2a", 0, 0, 0], ["Ta", "2c", 0, 0, 0.5], ["Nb", "4i", 0.3294, 0, 0.166], ["Nb", "4i", 0.3311, 0, 0.6655]], "relaxed_in": "r²SCAN", "starting_structure": "a calculated one from the Alexandria database"}, "ground_state": {"method": "r²SCAN", "program": "dft", "energy_above_hull_meV_per_atom": 30, "magnetic_order": "none"}, "notes_on_the_results": {"notes": ["The free electrons' plasma energy is 6.41 eV (7.0 along b, 6.7 along c and 5.4 perpendicular to the bc plane). The plasmon is given for light polarised in the direction in which the crystal conducts best. That polarisation's ε₁ first rises through zero at 2.17 eV, but with an ε₂ of 16 that is too damped to count as a plasmon. The lowest zero that is sharp, or has little loss, is the plasmon at 10.09 eV.", "Up to 8 eV, the mean ε₂ of the transitions between bands has local peaks of 19 at 2.7 eV and 22 at 4.7 eV. For light polarised in the direction in which the crystal conducts best, the ε₂ of the transitions between bands is already over 1 at 0.3 eV, the lowest energy that is looked at, so no onset is given. A clear window, in which it stays under 1 just above the plasmon, is looked for only where the plasmon lies under 5 eV.", "At 633 nm, depending on the polarisation, the reflectance runs from 54 to 58%, a contrast of 4 points.", "The absorption of a small sphere of it in water has no strong, clear peak between 0.5 and 5 eV. The sphere's plasmon needs ε₁ near −3.5 and a small ε₂.", "From 2.17 eV to 2.36 eV, ε₁ is negative for one polarisation and positive for another, and that is the widest of several such stretches. But to count as hyperbolic it has to be larger in size than ε₂ in both, and no such range is 0.05 eV wide. Within that stretch it comes nearest at 2.26 eV, where ε is −0.84 + 16i at 31° from a and 0.85 + 16i along b.", "The remaining notes are on the crystal's structure and ground state.", "The crystal's relaxation began in space group P-1 with 6 atoms in the primitive cell, and ended within 0.03 Å of the higher symmetry of space group C2/m."]}, "run_times": {"this_property": ["r²SCAN single point with independent-particle optics (6 atoms, 624 k-points, 103 bands, k·p interpolation between the k-points): 48 s on 16 vCPUs (AMD EPYC)."]}}